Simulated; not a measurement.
{"formula": "ScGa2", "space_group": "I4_1/amd", "property": "Bader charges", "method": {"name": "r²SCAN, with Bader's analysis of the density", "program": "our DFT code", "known_error": "In our tests on over 100 crystals, our DFT code's and VASP's mean charges of an element differed by 0.01 e in the median, and by about 0.3 e at most, in perchlorates, where our DFT code's match a calculation with all the electrons."}, "notes": ["Sites are numbered by element in the order of the structure's list, and are given only where an element's atoms differ by 0.05 e or more.", "A Bader charge is not an oxidation state: in a salt it's usually smaller, and in an alloy it also counts how the atoms share the space.", "Our own script averages the atoms' charges, and gives any maximum of the density on a bond between two like atoms of a non-metal or metalloid to those atoms.", "Electrons between the atoms, as in an electride, count as an atom's unless the density has a maximum there."], "structure": {"origin_choice": 2, "cell": {"a": 4.079, "c": 25.552}, "sites": [["Sc", "8e", 0, 0.25, 0.299], ["Ga", "8e", 0, 0.25, 0.1236], ["Ga", "8e", 0, 0.25, 0.7861]], "relaxed_in": "r²SCAN", "starting_structure": "a calculated one from the Alexandria database"}, "values": {"mean_charges_e": {"Sc": 1.4, "Ga": -0.7}, "charges_of_unlike_sites_e": {"Ga1": -0.54, "Ga2": -0.86}, "mean_basin_volumes_Å3": {"Sc": 11.6, "Ga": 20.8}}, "ground_state": {"method": "r²SCAN", "program": "our DFT code", "energy_above_hull_meV_per_atom": 60, "magnetic_order": "none"}, "notes_on_the_results": {"notes": ["The remaining notes are on the crystal's structure and ground state.", "The crystal lies 60 meV per atom above another structure of this formula, a measured one (COD 1523235) in space group Imma."]}, "run_times": {"this_property": ["Our DFT code, r²SCAN single point with Bader charges (12 atoms, 400 k-points): 29 s on 4 vCPUs (Intel Xeon)."]}}